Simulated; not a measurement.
{"formula": "AgBiCr2O8", "space_group": "P-3m1", "property": "orbital make-up of the electronic states", "method": {"name": "r²SCAN, with Löwdin's projections of the states", "program": "our DFT code", "known_error": "In our tests on 61 crystals, our DFT code and VASP agreed within 0.05 eV on a centre and 1 point on a share nine times in ten, but another choice of orbitals often changes a share by 10 to 60% of itself, and typically moves a centre by 0.1 eV, or by 0.3 for an early metal's d and 0.7 for a metal's p."}, "notes": ["Our DFT code projects the states on free atoms' orbitals, made orthogonal by Löwdin's method, and our own script averages over energy, so counts and shares are approximate.", "A shell's centre is the mean energy of the middle 80% of its filled states, over all its element's atoms, and its marks are the means around their 10% and 90% points. Its count includes its share of the bonds, so a formally empty shell has one too.", "What a shell has below the lowest energy that is counted, as in the 2s bands of N, O and F, is left out, so its count can be short.", "Energies are from the valence-band top, and states are counted down to −12 eV, or −17 for Bi 6s. A shell may have gaps between its marks, so its centre is a mean and needn't be a level. Weight in a distant band can pull a mark far out, and the centre too.", "The shares of the highest filled and the lowest empty state are means over any states that are degenerate with them. Those within 0.3 eV can differ, since a flatter band nearby can outweigh that state.", "The rest of the states lies in shells that aren't named, such as most elements' outer s, or in no orbital, as between the atoms. Most metals' empty p shells aren't projected on, so their neighbours' counts and shares take in part of that weight.", "These states are calculated without spin–orbit coupling, which would split Bi 6p.", "The remaining notes are on the crystal's structure and ground state.", "The gap in r²SCAN is typically 20 to 30% too narrow, by our tests.", "With spin–orbit coupling a gap in r²SCAN is usually too narrow, so it needn't be nearer the real one than the gap without."], "caution": "The crystal's structure or ground state is in some doubt; see the notes after the results.", "values": {"filled_shells": {"Ag 4d": {"electrons_per_atom": 9.9, "centre_eV": -1.06, "lower_mark_eV": -2.8, "upper_mark_eV": -0.1}, "Bi 6s": {"electrons_per_atom": 1.7, "centre_eV": -8.18, "lower_mark_eV": -9.9, "upper_mark_eV": -1.0}, "Bi 6p": {"electrons_per_atom": 1.1, "centre_eV": -4.92, "lower_mark_eV": -5.8, "upper_mark_eV": -2.3}, "Cr 3d": {"electrons_per_atom": 3.9, "centre_eV": -4.33, "lower_mark_eV": -5.3, "upper_mark_eV": -2.6}, "O 2p": {"electrons_per_atom": 4.7, "centre_eV": -2.92, "lower_mark_eV": -5.0, "upper_mark_eV": -1.0}}, "shares_within_0.3_eV_of_the_valence_band_top_percent": {"Ag 4d": 59, "O 2p": 36, "Cr 3d": 2, "the rest": 2}, "shares_within_0.3_eV_of_the_conduction_band_bottom_percent": {"Cr 3d": 51, "O 2p": 30, "Bi 6p": 9, "the rest": 10}, "shares_of_the_highest_filled_state_percent": {"Ag 4d": 51, "O 2p": 45, "Cr 3d": 3, "the rest": 1}, "shares_of_the_lowest_empty_state_percent": {"Cr 3d": 51, "O 2p": 25, "Bi 6p": 12, "the rest": 12}}, "structure": {"cell": {"a": 5.76, "c": 6.642}, "sites": [["Ag", "1a", 0, 0, 0], ["Bi", "1b", 0, 0, 0.5], ["Cr", "2d", "1/3", "2/3", 0.1905], ["O", "2d", "1/3", "2/3", 0.9528], ["O", "6i", 0.1745, 0.8255, 0.2702]], "relaxed_in": "r²SCAN", "starting_structure": "a calculated one from the Alexandria database"}, "ground_state": {"method": "r²SCAN", "program": "our DFT code", "energy_above_hull_meV_per_atom": 53, "magnetic_order": "none"}, "notes_on_the_results": {"notes": ["The remaining notes are on the crystal's structure and ground state.", "The crystal lies 53 meV per atom above another structure of this formula, a measured one (COD 2105338) in space group I-4."]}, "run_times": {"this_property": ["Our DFT code, r²SCAN single point with density of states (12 atoms, 100 k-points, 1,089-point k-mesh for the density of states): 10 s on 16 vCPUs (AMD EPYC)."]}}